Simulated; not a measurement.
{"formula": "Tl3VO4", "space_group": "Imm2", "property": "Seebeck coefficient against doping and temperature", "of": {"carriers": "holes"}, "method": {"name": "Boltzmann equation at a constant relaxation time, on r²SCAN's bands with spin–orbit coupling", "program": "The DFT code and BoltzTraP2 26.3.1", "known_error": "In our only tests with gaps over 1 eV in r²SCAN, on three oxides and TiCoSb, whose gaps reach 2.2 eV, it fell short of all 14 measured coefficients, typically by a third."}, "notes": ["BoltzTraP2 interpolated the bands from 289 k-points that symmetry leaves distinct, and misses further points near the edges by about 1 meV.", "Each mass is that of one parabolic band with as many holes and the same conductivity or Seebeck coefficient.", "The values without an axis are for grains of all orientations side by side.", "While one sign of carrier conducts, the coefficient depends on how the relaxation time changes with energy, and not on its length. The second set of values has scattering in proportion to the density of states, which in doped crystals missed measurements by more, nearly always falling short, and sometimes had the wrong sign.", "Doping only moves the Fermi level in the static crystal's bands, which is crude at 10²¹ per cm³. Phonon drag and polarons are left out, and whether the crystal can be so doped or so heated isn't calculated.", "The remaining notes are on the crystal's structure and ground state.", "A real form can lie above another if it is made at high pressure or temperature. DFT can also misrank two forms, as r²SCAN puts rutile above anatase, and hcp Co above bcc.", "In our tests on thirteen oxides of pentavalent V, the gap in r²SCAN was from 13% narrower than the measured one to 30% wider, and more often wider.", "With spin–orbit coupling a gap in r²SCAN is usually too narrow, so it needn't be nearer the real one than the gap without."], "caution": "Some of these results are doubtful; see the notes after them.", "structure": {"cell": {"a": 5.881, "b": 8.235, "c": 6.497}, "sites": [["Tl", "2a", 0, 0, 0], ["Tl", "4d", 0, 0.2351, 0.4724], ["V", "2b", 0, 0.5, 0.9577], ["O", "4c", 0.2545, 0, 0.311], ["O", "4d", 0, 0.3289, 0.1058]], "relaxed_in": "r²SCAN", "starting_structure": "a calculated one from the Materials Project"}, "values": {"net_doping_per_cm3": [1e+18, 1e+19, 1e+20, 1e+21], "seebeck_coefficient_microvolt_per_K": {"300 K": [560, 364, 178, 65], "600 K": [664, 467, 274, 119], "900 K": [726, 528, 332, 155]}, "seebeck_coefficient_with_scattering_by_density_of_states_microvolt_per_K": {"300 K": [503, 308, 128, 5], "600 K": [593, 395, 202, 43], "900 K": [649, 451, 256, 83]}, "seebeck_coefficient_by_axis_microvolt_per_K": {"a": {"300 K": [552, 355, 169, 58], "600 K": [650, 452, 260, 107], "900 K": [712, 514, 318, 144]}, "b": {"300 K": [562, 365, 180, 68], "600 K": [669, 472, 279, 128], "900 K": [734, 536, 341, 164]}, "c": {"300 K": [564, 367, 182, 62], "600 K": [664, 466, 272, 108], "900 K": [717, 519, 323, 140]}}, "conductivity_over_relaxation_time_1e18_per_ohm_m_s": {"300 K": [0.028, 0.28, 2.8, 22], "600 K": [0.025, 0.25, 2.4, 20], "900 K": [0.021, 0.21, 2.1, 18]}, "conductivity_over_relaxation_time_by_axis_1e18_per_ohm_m_s": {"a": {"300 K": [0.016, 0.16, 1.5, 10], "600 K": [0.013, 0.13, 1.2, 9.1], "900 K": [0.0099, 0.099, 0.96, 7.8]}, "b": {"300 K": [0.046, 0.46, 4.5, 38], "600 K": [0.041, 0.41, 4.1, 35], "900 K": [0.036, 0.36, 3.5, 32]}, "c": {"300 K": [0.023, 0.23, 2.2, 19], "600 K": [0.02, 0.2, 2.0, 17], "900 K": [0.017, 0.17, 1.6, 14]}}, "fermi_level_below_the_valence_band_top_eV": {"300 K": [-0.1, -0.04, 0.03, 0.18], "600 K": [-0.27, -0.15, -0.02, 0.15], "900 K": [-0.46, -0.28, -0.1, 0.12]}, "conductivity_mass_in_electron_masses": {"300 K": [0.99, 1.0, 1.0, 1.3], "600 K": [1.1, 1.1, 1.2, 1.4], "900 K": [1.3, 1.3, 1.4, 1.6]}, "seebeck_mass_in_electron_masses": {"300 K": [1.7, 1.7, 1.7, 2.2], "600 K": [1.9, 1.9, 1.9, 2.2], "900 K": [2.0, 2.0, 2.0, 2.1]}, "highest_power_factor_over_relaxation_time_1e10_W_per_m_K2_s": {"300 K": 9.4, "600 K": 29, "900 K": 43}, "doping_at_that_power_factor_per_cm3": {"300 K": 1e+21, "600 K": 9e+20, "900 K": 9e+20}, "seebeck_coefficient_at_that_power_factor_microvolt_per_K": {"300 K": 65, "600 K": 125, "900 K": 160}, "with_a_coefficient_of_at_least_100_microvolt_per_K": {"highest_power_factor_over_relaxation_time_1e10_W_per_m_K2_s": {"300 K": 9.3}, "doping_at_that_power_factor_per_cm3": {"300 K": 2e+20}, "seebeck_coefficient_at_that_power_factor_microvolt_per_K": {"300 K": 127}}, "gap_of_these_bands_eV": 2.67}, "ground_state": {"method": "r²SCAN", "program": "dft", "energy_above_hull_meV_per_atom": 7, "magnetic_order": "none"}, "notes_on_the_results": {"notes": ["The bands have a gap of 2.67 eV, against a gap of 2.81 eV without spin–orbit coupling.", "Within 0.3 eV of their top, the valence bands have maxima at the zone-boundary point k = (0.5, 0.5, 0) (2 valleys) and at the zone-boundary point k = (0, 0.5, 0.5) (2 valleys, 0.18 eV lower). Here k is in the reciprocal axes of the conventional cell. Valleys with a barrier of under 15 meV between them count as one.", "The highest power factor is sought among the dopings of 10¹⁷ to 10²¹ per cm³ that give the coefficient the carriers' own sign, and leave the Fermi level within 0.5 eV of the gap. At 300 K it is still rising at one of those limits. At 300 K its coefficient is under 100 μV/K in size, so the carriers' own conduction of heat would leave a poor thermoelectric.", "The remaining notes are on the crystal's structure and ground state.", "The crystal lies 7 meV per atom above another structure of this formula, one from our own calculations in space group P6_3."]}, "run_times": {"this_property": ["r²SCAN+SOC single point with band energies, 3 runs (8 atoms, 4×4×4 k-mesh): from 12 s (bands at 43 k-points) to 38 s (bands at 228 k-points) on 16 vCPUs (AMD EPYC), summing to 64 s.", "BoltzTraP2, band interpolation and Boltzmann transport (8 atoms, 16 bands, 289 irreducible k-points): 9 s on 4 vCPUs (AMD EPYC).", "BoltzTraP2, band interpolation and search for valleys (8 atoms, 16 bands, 289 irreducible k-points): 4 s on 4 vCPUs (AMD EPYC).", "Together these used 18 vCPU-minutes."]}}